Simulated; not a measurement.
{"formula": "Au2In2Sn", "space_group": "Cmcm", "property": "Mössbauer parameters", "of": {"nucleus": "197Au"}, "method": {"name": "r²SCAN", "program": "dft", "known_error": "Those of linear gold(I) were 11 to 38% too small, and those of square-planar gold(III) up to 1.9 mm/s off, most of all where the measured one is near zero."}, "notes": ["Spin–orbit coupling is left out, which can move the gradients at and beside Au, In and Sn. In our tests it moved some heavy elements' by next to nothing, and Bi's in Bi₂Se₃ by over half.", "Where the asymmetry is near 1, the signs and Vzz's axis say little.", "The line was fitted to shifts from −1.47 to +2.45 mm/s, so one outside that range may be further off."], "caution": "Some of these results are doubtful; see the notes after them.", "values": {"sites": {"Au1": {"isomer_shift_mm_per_s": null, "quadrupole_splitting_mm_per_s": -1.08, "Vzz_1e21_V_per_m2": -9.06, "asymmetry": 0.88, "Vzz_axis": "along c"}, "Au2": {"isomer_shift_mm_per_s": null, "quadrupole_splitting_mm_per_s": -0.26, "Vzz_1e21_V_per_m2": -2.46, "asymmetry": 0.08, "Vzz_axis": "along c"}}}, "structure": {"cell": {"a": 4.742, "b": 21.569, "c": 4.761}, "sites": [["Au", "4c", 0, 0.0348, 0.25], ["Au", "4c", 0, 0.3233, 0.25], ["In", "4c", 0, 0.7497, 0.25], ["In", "4c", 0, 0.8992, 0.25], ["Sn", "4c", 0, 0.5998, 0.25]], "relaxed_in": "r²SCAN", "starting_structure": "a calculated one from the Alexandria database"}, "ground_state": {"method": "r²SCAN", "program": "dft", "energy_above_hull_meV_per_atom": 32, "magnetic_order": "none"}, "notes_on_the_results": {"notes": ["The parameters are for atoms at rest. Velocities are for the γ ray of 77.3 keV. The splitting has the sign of eQVzz, for the ground level's tabulated quadrupole moment Q of +547 mb (Stone, IAEA, INDC(NDS)-0833, 2021). A site's number counts its element's sites in the structure's order.", "At Au1 the isomer shift comes out as +2.96 mm/s.", "At Au2 the isomer shift comes out as +3.51 mm/s.", "At Au2, a coarser mesh of k-points changes the quadrupole splitting by 0.02 mm/s.", "By Löwdin's projections in the DFT code, Au1's d orbitals hold 9.65 electrons, and dxy + dx²−y² − (dxz + dyz)/2 − dz² is +0.02, with z along the axis of Vzz; Au2's d orbitals hold 9.60 electrons, and dxy + dx²−y² − (dxz + dyz)/2 − dz² is +0.01, with z along the axis of Vzz. These counts move charge from anions to cations, so they compare only between sites with like neighbours, and to about 0.03 electron. A positive imbalance makes Vzz more positive, but uneven p orbitals, which aren't counted, often outweigh it.", "The isomer shift is against a source in Pt, from the density at the nucleus by a straight line that is fitted to the measured shifts of 12 sites. It misses those by nearly a fifth of their range, so the shift isn't given as a value.", "The remaining notes are on the crystal's structure and ground state.", "The crystal's relaxation began in space group P2_1/m with 10 atoms in the primitive cell, and ended within 0.03 Å of the higher symmetry of space group Cmcm."]}, "run_times": {"this_property": ["r²SCAN single point with electric field gradients (10 atoms, 1,680 k-points): 75 s on 16 vCPUs (Intel Xeon).", "r²SCAN single point with electric field gradients on a coarser k-mesh as a check (10 atoms, 770 k-points): 2.1 min on 4 vCPUs (Intel Xeon).", "r²SCAN single point (10 atoms, 396 k-points): 22 s on 16 vCPUs (AMD EPYC).", "Together these used 34 vCPU-minutes."]}}